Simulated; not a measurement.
{"formula": "Zn3SeS2", "space_group": "Cc", "property": "Raman spectrum", "method": {"name": "harmonic modes at Γ, from force constants, Born charges and Raman tensors by perturbation theory in r²SCAN, with Placzek's formula for a powder's areas at 532 nm and 300 K, off resonance", "program": "The DFT code, with our own scripts for the modes, their symmetries and their areas", "known_error": "In our tests on 40 insulators, half of 110 measured Raman lines were met within 1.4%, and nine in ten within 7%; the line of largest area was the one that is measured strongest in 8 of 10 crystals (whose spectra we took from memory), and no efficiency was set against a measured one."}, "notes": ["Strongest means of largest area. Widths aren't calculated, and a narrow line may stand taller.", "Only a few kinds of bond are examined in naming a mode's motion, so it may also stretch others.", "Stability away from Γ wasn't calculated.", "The remaining notes are on the crystal's structure and ground state.", "The gap in r²SCAN is typically 20 to 30% too narrow, by our tests."], "caution": "Some of these results are doubtful; see the notes after them.", "structure": {"cell": {"a": 6.712, "b": 11.63, "c": 6.71, "beta": 109.46}, "sites": [["Zn", "4a", 0, 0.0828, 0], ["Zn", "4a", 0.0152, 0.2437, 0.5009], ["Zn", "4a", 0.0183, 0.4102, 0.0132], ["Se", "4a", 0.386, 0.0848, 0.1288], ["S", "4a", 0.3857, 0.2524, 0.6301], ["S", "4a", 0.3865, 0.417, 0.1297]], "relaxed_in": "r²SCAN", "starting_structure": "a calculated one from the Alexandria database"}, "values": {"lines_allowed_by_symmetry": 33, "strongest_line_cm-1": 179, "strongest_line_percent_of_area": 42, "strongest_line_efficiency_1e-9_per_cm_per_sr": 38, "total_efficiency_1e-9_per_cm_per_sr": 92, "lines": [{"frequency_cm-1": 65, "symmetry": "A″", "area_percent_of_strongest": "<1", "kinetic_energy_and_motion": "Zn 63%, Se 25%"}, {"frequency_cm-1": 65, "symmetry": "A′", "area_percent_of_strongest": "<1", "kinetic_energy_and_motion": "Zn 64%, Se 23%"}, {"frequency_cm-1": 79, "symmetry": "A″", "area_percent_of_strongest": "<1", "kinetic_energy_and_motion": "Zn 67%, Se 24%"}, {"frequency_cm-1": 84, "symmetry": "A′", "area_percent_of_strongest": "<1", "kinetic_energy_and_motion": "Zn 74%"}, {"frequency_cm-1": 90, "symmetry": "A′", "area_percent_of_strongest": "<1", "kinetic_energy_and_motion": "Zn 78%"}, {"frequency_cm-1": 91, "symmetry": "A″", "area_percent_of_strongest": "<1", "kinetic_energy_and_motion": "Zn 79%"}, {"frequency_cm-1": 109, "symmetry": "A″", "area_percent_of_strongest": "<1", "kinetic_energy_and_motion": "Zn 79%"}, {"frequency_cm-1": 110, "symmetry": "A′", "area_percent_of_strongest": 5, "kinetic_energy_and_motion": "Zn 80%"}, {"frequency_cm-1": 113, "symmetry": "A′", "area_percent_of_strongest": 1, "kinetic_energy_and_motion": "Zn 84%"}, {"frequency_cm-1": 115, "symmetry": "A″", "area_percent_of_strongest": "<1", "kinetic_energy_and_motion": "Zn 84%"}, {"frequency_cm-1": 179, "symmetry": "A′", "area_percent_of_strongest": 100, "kinetic_energy_and_motion": "Zn 91%"}, {"frequency_cm-1": 179, "symmetry": "A″", "area_percent_of_strongest": 3, "kinetic_energy_and_motion": "Zn 91%"}, {"frequency_cm-1": 185, "symmetry": "A″", "area_percent_of_strongest": "<1", "kinetic_energy_and_motion": "Zn 94%"}, {"frequency_cm-1": 186, "symmetry": "A′", "area_percent_of_strongest": "<1", "kinetic_energy_and_motion": "Zn 92%"}, {"frequency_cm-1": 187, "symmetry": "A″", "area_percent_of_strongest": "<1", "kinetic_energy_and_motion": "Zn 85%"}, {"frequency_cm-1": 210, "symmetry": "A′", "area_percent_of_strongest": 7, "kinetic_energy_and_motion": "Se 59%, Zn 40%; stretches Zn–Se"}, {"frequency_cm-1": 210, "symmetry": "A″", "area_percent_of_strongest": 5, "kinetic_energy_and_motion": "Se 57%, Zn 41%; stretches Zn–Se"}, {"frequency_cm-1": 211, "symmetry": "A′", "area_percent_of_strongest": 4, "kinetic_energy_and_motion": "Se 56%, Zn 43%; stretches Zn–Se"}, {"frequency_cm-1": 213, "symmetry": "A″", "area_percent_of_strongest": 4, "kinetic_energy_and_motion": "Se 56%, Zn 44%; stretches Zn–Se"}, {"frequency_cm-1": 217, "symmetry": "A′", "area_percent_of_strongest": 6, "kinetic_energy_and_motion": "Se 56%, Zn 42%; stretches Zn–Se"}, {"frequency_cm-1": 221, "symmetry": "A″", "area_percent_of_strongest": 2, "kinetic_energy_and_motion": "Se 58%, Zn 41%; stretches Zn–Se"}, {"frequency_cm-1": 277, "symmetry": "A′", "area_percent_of_strongest": 21, "kinetic_energy_and_motion": "S 75%, Zn 24%; stretches Zn–S"}, {"frequency_cm-1": 281, "symmetry": "A″", "area_percent_of_strongest": 15, "kinetic_energy_and_motion": "S 79%, Zn 19%; stretches Zn–S"}, {"frequency_cm-1": 284, "symmetry": "A′", "area_percent_of_strongest": 15, "kinetic_energy_and_motion": "S 76%, Zn 22%; stretches Zn–S"}, {"frequency_cm-1": 292, "symmetry": "A′", "area_percent_of_strongest": 2, "kinetic_energy_and_motion": "S 84%; stretches Zn–S"}, {"frequency_cm-1": 292, "symmetry": "A″", "area_percent_of_strongest": "<1", "kinetic_energy_and_motion": "S 84%, Zn 15%; stretches Zn–S"}, {"frequency_cm-1": 295, "symmetry": "A′", "area_percent_of_strongest": 1, "kinetic_energy_and_motion": "S 89%; stretches Zn–S"}, {"frequency_cm-1": 296, "symmetry": "A″", "area_percent_of_strongest": 2, "kinetic_energy_and_motion": "S 84%, Zn 15%; stretches Zn–S"}, {"frequency_cm-1": 312, "symmetry": "A″", "area_percent_of_strongest": 8, "kinetic_energy_and_motion": "S 90%; stretches Zn–S"}, {"frequency_cm-1": 316, "symmetry": "A′", "area_percent_of_strongest": 5, "kinetic_energy_and_motion": "S 87%; stretches Zn–S"}, {"frequency_cm-1": 321, "symmetry": "A′", "area_percent_of_strongest": 10, "kinetic_energy_and_motion": "S 86%; stretches Zn–S"}, {"frequency_cm-1": 321, "symmetry": "A″", "area_percent_of_strongest": 12, "kinetic_energy_and_motion": "S 92%; stretches Zn–S"}, {"frequency_cm-1": 326, "symmetry": "A″", "area_percent_of_strongest": 6, "kinetic_energy_and_motion": "S 89%; stretches Zn–S"}], "optical_modes_by_where_symmetry_allows_them": {"Raman and infrared": "16A′ + 17A″"}, "mean_electronic_permittivity": 5.76}, "ground_state": {"method": "r²SCAN", "program": "dft", "energy_above_hull_meV_per_atom": 6, "magnetic_order": "none"}, "notes_on_the_results": {"notes": ["In the vibration at 179 cm⁻¹, with the largest move of an atom taken as 0.1 Å, the first-order changes of length include +0.02 to +0.04 Å for Zn–S (2.33 to 2.35 Å long) and −0.10 to −0.04 Å for Zn–Se (2.43 to 2.44 Å long).", "With a least direct gap of only 2.37 eV in r²SCAN, the Raman strengths are rough, and in our test a gap of 1.2 eV gave ZnO the wrong strongest line. They grow fast as a gap narrows, so any error in the gap shows in them, and a laser of 2.33 eV that is near the real gap, or above it, gives other strengths, by resonance.", "Polar modes are given at their transverse frequencies, with only the Raman area that is scattered within about 15 cm⁻¹ of those. Their longitudinal and oblique waves scatter at other frequencies, up to 337 cm⁻¹, and are left out of the lines, the total and the shares."]}, "run_times": {"this_property": ["r²SCAN DFPT Γ-point phonons, permittivity and Born charges with their ground state (12 atoms, 4×4×4 k-mesh, further k-points of its own for the field's response): 79 s on 16 vCPUs (AMD EPYC).", "r²SCAN DFPT Raman tensors and χ⁽²⁾ with their ground state (12 atoms, 4×4×4 k-mesh, 6×6×6 k-mesh for the density and further k-points of its own for the field's response): 8.2 min on 16 vCPUs (AMD EPYC).", "Together these used 2.5 vCPU-hours."]}}